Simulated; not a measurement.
{"formula": "In4Ga5Sn2", "space_group": "P2/m", "property": "optical response and colour of a metal", "method": {"name": "r²SCAN", "program": "dft", "known_error": "In our tests on 21 metals, its reflectance near 633 nm missed the measured one by 4 percentage points in the median, but by 19 to 28 in copper, TiN and AuAl₂, and in an earlier test by 38 in VN."}, "notes": ["The spectrum is that of independent particles, without local fields or spin–orbit coupling. The free electrons' damping isn't calculated, but taken as 0.1 eV. The transitions between bands are smeared by 0.1 eV, and their lifetimes, which would smooth peaks and dips, are left out.", "A reflectance is a flat surface's at normal incidence, and the colour is that of its mirror reflection in daylight. They and ε are means over polarisations. The film is free-standing and has that mean ε, and the sunlight is AM1.5G. The sphere is far smaller than the wavelength, and a value for a range is a mean over photon energy.", "The lowest plasmon is taken as the first energy at which ε₁ rises through zero with an ε₂ under 2, or under 5 if that zero is sharp. The strongest peak of energy loss can lie far higher. Over 8 eV ε₁ often grazes zero, so the plasmon can be many eV wide, and another zero could have counted. Its energy hasn't been tested against measurement.", "The remaining notes are on the crystal's structure and ground state.", "r²SCAN puts grey tin, the reference for Sn, about 0.1 eV per atom too far below white tin, the metal (against the real difference in Mehl et al., arXiv:2010.07168). So a metal's formation energy can be about 0.1 eV too high for each Sn atom, as our fit to measured intermetallics also finds, with a wide scatter. That changes its energy above the hull only where elemental Sn is a competing phase."], "structure": {"cell": {"a": 6.811, "b": 4.272, "c": 9.246, "beta": 102.7}, "sites": [["In", "2m", 0.2306, 0, 0.8808], ["In", "2m", 0.3587, 0, 0.3434], ["Ga", "1b", 0, 0.5, 0], ["Ga", "2n", 0.077, 0.5, 0.2894], ["Ga", "2n", 0.405, 0.5, 0.1129], ["Sn", "2n", 0.2837, 0.5, 0.6144]], "relaxed_in": "r²SCAN", "starting_structure": "a calculated one from the Alexandria database"}, "values": {"unscreened_plasma_energy_of_free_electrons_eV": 6.75, "least_unscreened_plasma_energy_over_polarisations_eV": 6.55, "polarisation_of_plasmon_and_onset": "none, as they are those of the mean ε", "lowest_plasmon_eV": 12.48, "interband_onset_eV": null, "reflectance_percent": {"450 nm": 84, "550 nm": 85, "633 nm": 86, "650 nm": 86}, "permittivity_at_633_nm": {"ε1": -39, "ε2": 22}, "interband_ε2": {"0.5 eV": 200, "0.75 eV": 126, "1 eV": 88, "1.25 eV": 67, "1.5 eV": 46, "2 eV": 20, "3 eV": 7.9, "5 eV": 2.1}, "plasmonic_quality_−ε1/ε2_at_633_nm": 1.8, "colour_CIELAB": {"L*": 94, "a*": 1, "b*": 1, "C*": 1}, "sunlight_absorbed_by_an_opaque_piece_percent": 14, "daylight_through_a_10_nm_film_percent": 13, "width_of_hyperbolic_range_eV": 0.0, "absorption_of_a_small_sphere_in_water_um2_per_um3": {"400 to 700 nm": 5.7, "700 to 1350 nm": 1.3}, "mean_interband_ε2_from_800_to_2500_nm": 97}, "ground_state": {"method": "r²SCAN", "program": "dft", "energy_above_hull_meV_per_atom": 108, "magnetic_order": "none"}, "notes_on_the_results": {"notes": ["The free electrons' plasma energy is 6.75 eV (6.9 along b, 6.8 at 8° from c and 6.6 nearly perpendicular to the bc plane). With the transitions between bands, the lowest plasmon lies at 12.48 eV, where the mean ε₁ rises through zero and ε₂, with the free electrons' part, is 0.14.", "The mean ε₂ of the transitions between bands is already over 1 at 0.3 eV, the lowest energy that is looked at, so no onset is given. A clear window, in which it stays under 1 just above the plasmon, is looked for only where the plasmon lies under 5 eV.", "At 633 nm, depending on the polarisation, the reflectance runs from 83 to 88%, a contrast of 6 points by the unrounded values.", "The absorption of a small sphere of it in water has no strong, clear peak between 0.5 and 5 eV, but rises to 72 μm² per μm³ by 5 eV. The sphere's plasmon needs ε₁ near −3.5 and a small ε₂."]}, "run_times": {"this_property": ["r²SCAN single point with independent-particle optics (11 atoms, 240 k-points, 120-point k-mesh for the optics, 149 bands, k·p interpolation between the k-points): 40 s on 16 vCPUs (AMD EPYC)."]}}